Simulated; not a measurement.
{"formula": "ScInS2", "space_group": "P6_3/mmc", "property": "dielectric response", "method": {"name": "r²SCAN perturbation theory, at 0 K", "program": "dft", "known_error": "In our tests against measurements, in r²SCAN, electronic permittivities over 5, in transition metals' compounds, were typically 16% too high (12 crystals), and static ones over 40 were from 6 to 130% too high, the largest worst (8, mostly measured at room temperature)."}, "notes": ["In our tests on crystals that have gaps under 1.5 eV and no Pb or Bi, the electronic permittivity was up to 40% off.", "The indices and the reflectance, at normal incidence, hold well below the gap and above the vibrations, and the polarisability is by Clausius and Mossotti's relation. A single permittivity is a mean over directions, and the single index and the reflectance follow from the mean electronic permittivity. The principal indices are listed lowest first, and the birefringence is their spread.", "Tensors have x along a and y in the plane of a and b, and a Born tensor is that of the atom at its site's listed position, with a row for each direction of the field.", "The listed frequencies are harmonic, at Γ and transverse, with each degenerate set given once. Stability away from Γ wasn't calculated."], "values": {"static_permittivity": 60.5, "electronic_permittivity": 9.7, "ionic_permittivity": 50.8, "refractive_index": 3.11, "principal_refractive_indices": [3.069, 3.069, 3.202], "birefringence": 0.133, "reflectance_below_the_gap": 0.264, "electronic_polarisability_Å3_per_formula_unit": 16.0, "static_permittivity_tensor": [[40.9, 0, 0], [0, 40.9, 0], [0, 0, 99.6]], "electronic_permittivity_tensor": [[9.42, 0, 0], [0, 9.42, 0], [0, 0, 10.3]], "born_charges_e": [{"site": "Sc", "mean": 3.84, "tensor": [[4.34, 0, 0], [0, 4.34, 0], [0, 0, 2.86]]}, {"site": "In", "mean": 2.68, "tensor": [[2.05, 0, 0], [0, 2.05, 0], [0, 0, 3.94]]}, {"site": "S", "mean": -3.26, "tensor": [[-3.19, 0, 0], [0, -3.19, 0], [0, 0, -3.4]]}], "infrared_active_frequencies_cm-1": [44, 58, 222, 317], "permittivity_that_each_adds": [13.4, 28.9, 7.55, 0.92], "other_optical_frequencies_cm-1": [31, 51, 102, 112, 205, 210, 225, 285, 288, 367], "highest_polar_longitudinal_frequency_cm-1": 367}, "structure": {"cell": {"a": 3.738, "c": 14.89}, "sites": [["Sc", "2a", 0, 0, 0], ["In", "2c", "1/3", "2/3", 0.25], ["S", "4f", "1/3", "2/3", 0.5967]], "relaxed_in": "r²SCAN", "starting_structure": "a calculated one, made by putting other elements into a structure from the Materials Project or the Crystallography Open Database and relaxing it with the learned potential PET-OMat"}, "ground_state": {"method": "r²SCAN", "program": "dft", "energy_above_hull_meV_per_atom": 42, "magnetic_order": "none"}, "notes_on_the_results": {"notes": ["Of the 50.8 that the ions add to the mean permittivity, 28.9 comes from the vibration at 58 cm⁻¹ (kinetic energy 48% S and 46% In), 13.4 from that at 44 cm⁻¹ (49% In, 30% S and 22% Sc) and 7.55 from that at 222 cm⁻¹ (58% Sc and 42% S). The polar vibrations' mean frequency, weighted by what each adds and taken over inverse squares, is 57 cm⁻¹.", "The lowest optical vibration's kinetic energy is 100% In, and the highest one's 58% Sc and 42% S.", "The structure's symmetry forbids piezoelectricity.", "The remaining notes are on the crystal's structure and ground state.", "At its size, the gap in r²SCAN is typically 20 to 40% too narrow, by our tests, and can be under half the real one."]}, "run_times": {"this_property": ["r²SCAN DFPT Γ-point phonons, permittivity and Born charges with their ground state (8 atoms, 98 k-points, further k-points of its own for the field's response): 32 s on 16 vCPUs (Intel Xeon).", "r²SCAN DFPT Γ-point phonons with their ground state (8 atoms, 432 k-points): 49 s on 16 vCPUs (Intel Xeon).", "Together these used 22 vCPU-minutes."]}}